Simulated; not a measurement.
{"formula": "SrRhP", "space_group": "P2_13", "property": "Bader charges", "method": {"name": "r²SCAN, with Bader's analysis of the density", "program": "our DFT code", "known_error": "In our tests on over 100 crystals, our DFT code's and VASP's mean charges of an element differed by 0.01 e in the median, and by about 0.3 e at most, in perchlorates, where our DFT code's match a calculation with all the electrons."}, "notes": ["A Bader charge is not an oxidation state: in a salt it's usually smaller, and in an alloy it also counts how the atoms share the space.", "Our own script averages the atoms' charges, and gives any maximum of the density on a bond between two like atoms of a non-metal or metalloid to those atoms.", "Electrons between the atoms, as in an electride, count as an atom's unless the density has a maximum there."], "values": {"mean_charges_e": {"Sr": 1.38, "Rh": -0.7, "P": -0.69}, "mean_basin_volumes_Å3": {"Sr": 18.8, "Rh": 23.2, "P": 21.5}}, "structure": {"cell": {"a": 6.333}, "sites": [["Sr", "4a", 0.1212, 0.1212, 0.1212], ["Rh", "4a", 0.4073, 0.4073, 0.4073], ["P", "4a", 0.8375, 0.8375, 0.8375]], "relaxed_in": "r²SCAN", "starting_structure": "a calculated one, made by putting other elements into a structure from the Materials Project or the Crystallography Open Database and relaxing it with the learned potential PET-OMat"}, "ground_state": {"method": "r²SCAN", "program": "our DFT code", "energy_above_hull_meV_per_atom": 0, "magnetic_order": "none"}, "run_times": {"this_property": ["Our DFT code, r²SCAN single point with Bader charges (12 atoms, 432 k-points): 27 s on 4 vCPUs (AMD EPYC)."]}}